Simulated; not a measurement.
{"formula": "CaMg(AsO4)F", "space_group": "C2/c", "property": "point defect", "of": {"defect": "interstitial H"}, "method": {"name": "HSE06 supercell at one k-point, with the atoms held where r²SCAN left them after a search in PBEsol, and corrected for its size", "program": "VASP 6.6.1, with our DFT code for the band gap and the permittivities, and pydefect 0.10.1 for the correction", "known_error": "This sort of defect wasn't checked systematically, but donors' levels deeper than 0.1 eV were 0.3 eV from measured ones on average, and anion vacancies' 0.5 eV."}, "notes": ["Charges from +1 to −1 were calculated, in a supercell of 80 atoms whose images lie 10.0 Å apart. There, at one mean-value k-point, away from Γ, VASP relaxed eleven defect structures with PBEsol, and then, with r²SCAN, the best at each charge that the defect held. A relaxation stops, often at its first step in the second functional, once it is predicted to gain under 4 meV more in the first or 8 meV in the second, and that gain is counted. One that runs out of steps may have up to 50 meV left. The size correction (after Kumagai and Oba) uses a static permittivity of 7.9 to 15.1 by axis.", "Only its likeliest places were calculated, so a lower one may have been missed. Only the nearest neighbours are listed, so longer bonds may be left out.", "The remaining notes are on the crystal's structure and ground state.", "The gap in r²SCAN is typically 20 to 30% too narrow, by our tests."], "caution": "Some of these results are doubtful; see the notes after them.", "values": {"host_band_gap_eV": 6.32, "stable_charges": [1, -1], "transition_levels": [{"charges": "+1/-1", "above_valence_band_eV": 4.53, "below_conduction_band_eV": 1.79}]}, "structure": {"cell": {"a": 6.698, "b": 8.944, "c": 7.066, "beta": 113.42}, "sites": [["Ca", "4e", 0, 0.3322, 0.25], ["Mg", "4a", 0, 0, 0], ["As", "4e", 0, 0.6787, 0.25], ["O", "8f", 0.1133, 0.2151, 0.6203], ["O", "8f", 0.179, 0.438, 0.9231], ["F", "4e", 0, 0.0818, 0.25]], "relaxed_in": "r²SCAN", "starting_structure": "a measured one from the Crystallography Open Database"}, "ground_state": {"method": "r²SCAN", "program": "our DFT code", "energy_above_hull_meV_per_atom": 0, "magnetic_order": "none"}, "notes_on_the_results": {"notes": ["VASP then ran HSE06 on four of the defect's structures and on the perfect cell, with the atoms held. Those are the states that were stable in r²SCAN or might become so, and the hybrid hasn't tested any other charge. The valence-band top is the perfect cell's highest level, moved by r²SCAN's step from its k-point to the true top, and the gap of 6.3 eV is HSE06's by our DFT code.", "As the Fermi level rises through the gap, the defect's charge goes from +1 to −1. (+1/−1) lies 4.53 eV above the valence-band top and 1.79 eV below the conduction-band bottom. It takes more than one electron at once (negative U), and there the charge 0 lies 0.40 eV higher.", "Counting from the valence-band top, the study from r²SCAN's energies, in the same gap, has (+1/−1) at 4.48 eV.", "At a charge of +1, it has 1 O at 1.12 Å. At a charge of −1, it has 1 O at 0.98 Å, and one O atom has moved 1.2 Å towards it.", "In r²SCAN the lowest state at a charge of −1 came from the proton's own structure, and lies 0.30 eV below the best from the other starting structures.", "HSE06 often makes so wide a gap too narrow, by a few tenths of an eV or, in the widest, by over 2 eV, so levels may lie further from one edge or both than is given, and one just inside the true gap may be missed."]}, "run_times": {"this_property": ["Our DFT code, r²SCAN single point (16 atoms, 48 k-points): 9 s on 4 vCPUs (AMD EPYC).", "Our DFT code, HSE06 single point (16 atoms, 30 k-points): 32 s on 16 vCPUs (AMD EPYC).", "Our DFT code, r²SCAN single point with band energies (16 atoms, 120 k-points, bands at 4 k-points): 16 s on 4 vCPUs (AMD EPYC).", "Our DFT code, r²SCAN DFPT Γ-point phonons, permittivity and Born charges with their ground state (16 atoms, 48 k-points, further k-points of its own for the field's response): 23 s on 16 vCPUs (AMD EPYC).", "pydefect, finite-size charge corrections, 15 runs: 2 to 3 s each on 4 vCPUs, summing to 36 s.", "Its runs, timed or not, include those on the perfect crystal, and the semilocal search for the defect's structures."]}}